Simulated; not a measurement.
{"material": "amorphous SiO₂/largely crystalline HfO₂ with an oxide layer of 75% Mo and 25% In", "family": "dipole layers between amorphous silica and largely crystalline hafnia", "design": {"dopant": "Mo", "codopant": "In", "share": 25}, "added_cations_1e14_per_cm2": {"In": 1.81, "Mo": 5.44}, "method": "Learned potentials made this structure. NEP89 quenched the two films, and PET-MAD relaxed them, and then, with every mass set to 25 u, melted the middle of the stack at 5000 K, held it at 3200 K for 4.5 ps, cooled it to 1400 K in 9 ps and then to 100 K, and relaxed it. r²SCAN at 500 eV (PAW, Γ point, dipole correction) then relaxed it for up to 12 steps, towards 0.12 eV/Å. Atoms tagged 0 stayed where the potentials put them, and those tagged 2 moved as one body. The undoped stacks' and crystalline oxides' values were calculated beforehand in the DFT code, with the same PAW files. A threshold shift is the vacuum step of a blank, which is the same stack with a layer of HfO₂, less this stack's.", "check_against_measurements": "This method missed its check: for six elements, differences between mean shifts were 0.32 V off, where 0.25 was allowed and predicting no change gives 0.44. That supports a large change's direction, and not its size. The other quantities are unchecked. No measured shift was compared for In. No measured shift was compared for Mo.", "limits": "There is no silicon channel, gate metal or fixed charge, and the layer was put at the interface by hand. The potentials have no explicit long-range electrostatics. PET-MAD's energies favour large dipoles more than r²SCAN's do, so it probably exaggerates differences between layers. The slab's free faces can set its gap. The melt's height is fixed by an assumed volume for each oxide, which the added thickness mostly repeats.", "note": "This is one small glass. Its step scatters from glass to glass by 0.6 to 1.2 V, depending on the layer, so only the mean of many is a prediction. A state's shares are as the DFT code divides it among the atoms, and another division would give other shares.", "zero_of_the_shifts": "The blank only adds HfO₂ to HfO₂, which should shift nothing, yet its vacuum step lies 0.26 ± 0.05 V from that of the stack with no layer, for an unknown cause. So the zero of these shifts is unsure by about that much, and those from the blank were mostly more negative than the measured ones.", "threshold_shift_of_all_cells_V": {"mean": -0.289, "standard_error": 0.073, "cells": 125, "mean_from_the_stack_with_no_layer": -0.028}, "r2SCAN": {"vacuum_step_hafnia_less_silica_eV": -2.314, "slab_gap_eV": 2.557, "highest_filled_state_shares": {"Si": 0.0, "O": 0.94, "Hf": 0.02, "Mo": 0.01, "In": 0.02}, "lowest_empty_state_shares": {"Si": 0.0, "O": 0.39, "Hf": 0.05, "Mo": 0.56, "In": 0.0}, "threshold_shift_V": 0.713, "largest_force_left_eV_per_angstrom": 0.863, "dopants": {"In": {"effective_coordination_number": 5.14, "oxygen_bond_angstrom": 2.103, "share_of_its_oxygens_on_Si": 0.0, "share_of_its_oxygens_on_Hf": 0.55}, "Mo": {"effective_coordination_number": 4.23, "oxygen_bond_angstrom": 1.8, "share_of_its_oxygens_on_Si": 0.07, "share_of_its_oxygens_on_Hf": 0.61}}, "Si_O_Si_bridges": 47, "oxygens_on_one_Si": 2, "O_O_bonds": 0}, "structure_from_the_learned_potentials": {"cell_angstrom": [10.5, 10.5, 30.0], "elements": "Si Si Si Si O Si O O O O O O O O Si O Si O O O O Si Si O Si O Si Si O Si O Si O O Si O O Si Si O Si O O O Si O Si O O O O O O O O Si O O O Si O O O O O O Si O O O Si O O O O Hf Hf Hf O O Hf O Hf O Hf O O Hf O O Hf Hf O O Hf Hf O O Hf Hf O O O O Hf O O Hf O Hf O O Hf O O O O O O O Hf O O O O Hf Hf O O O O O Hf Hf O O O O O O O O Hf Hf O O Mo Mo O Mo O O O O Mo O O Mo O O O O O O O O O In In O O Mo O", "tags": "10110101010010101001100110010000001010010001110011011111001011010101111012222222211112211112212111111122111221212121221211121121221112221212222211111111111111111111111111111", "positions_angstrom": [[4.931, 10.215, 11.574], [0.029, 0.477, 6.035], [3.472, 2.242, 11.335], [1.258, 1.135, 9.638], [0.359, 4.674, 5.395], [9.192, 2.528, 10.775], [9.82, 3.483, 7.418], [8.6, 1.192, 11.494], [0.684, 6.24, 7.605], [6.569, 10.023, 11.696], [0.181, 1.954, 5.383], [3.672, 9.9, 7.687], [10.152, 7.488, 9.912], [10.15, 7.222, 5.406], [4.442, 4.041, 9.248], [7.643, 7.976, 5.484], [10.358, 6.124, 9.029], [6.54, 6.491, 7.282], [8.519, 3.264, 5.115], [4.708, 10.305, 9.969], [3.952, 8.922, 12.053], [5.299, 6.483, 8.294], [2.772, 0.63, 7.085], [1.116, 2.554, 15.98], [8.126, 10.148, 11.157], [7.267, 3.893, 7.337], [9.726, 9.904, 8.556], [2.199, 4.985, 10.787], [4.418, 3.445, 7.786], [9.18, 8.419, 5.911], [9.658, 9.838, 5.235], [4.358, 3.107, 6.216], [4.987, 6.878, 5.204], [2.139, 1.494, 8.313], [9.419, 4.957, 12.883], [1.559, 10.446, 6.243], [7.969, 5.27, 13.546], [0.732, 6.16, 5.975], [6.57, 6.749, 5.694], [5.212, 7.983, 8.885], [3.713, 6.039, 5.866], [9.44, 8.628, 7.53], [3.912, 6.239, 7.47], [4.612, 2.861, 10.337], [4.092, 9.138, 9.044], [2.738, 6.374, 11.493], [8.556, 4.02, 8.292], [9.779, 0.637, 7.479], [4.392, 1.159, 12.216], [10.376, 4.177, 13.983], [2.232, 6.563, 5.474], [0.116, 2.185, 10.069], [5.502, 5.271, 9.353], [9.082, 8.981, 11.832], [8.261, 3.084, 9.568], [10.205, 7.827, 11.529], [7.074, 5.351, 5.044], [8.817, 5.601, 8.615], [9.296, 3.783, 11.785], [9.993, 3.36, 5.806], [9.943, 6.414, 12.345], [2.345, 1.184, 10.825], [3.708, 4.437, 5.518], [0.581, 10.152, 9.433], [3.584, 1.677, 6.127], [0.687, 5.187, 10.135], [7.146, 3.866, 5.712], [2.995, 4.699, 9.434], [2.826, 8.421, 9.78], [8.424, 9.998, 9.544], [2.707, 8.034, 11.363], [5.812, 2.971, 5.482], [0.65, 2.871, 21.054], [0.685, 6.736, 24.903], [7.688, 6.735, 24.896], [4.188, 0.116, 23.426], [5.937, 2.781, 24.526], [7.688, 0.118, 23.427], [5.937, 4.252, 23.134], [9.44, 6.78, 22.941], [9.437, 2.78, 24.533], [1.082, 7.724, 18.01], [4.383, 5.34, 15.615], [7.77, 5.551, 21.25], [0.536, 9.559, 19.361], [5.939, 6.779, 22.94], [9.438, 4.252, 23.142], [6.091, 6.806, 20.838], [3.802, 9.326, 17.38], [4.14, 5.931, 21.274], [7.611, 9.508, 19.677], [7.688, 5.366, 23.423], [7.684, 3.928, 24.954], [0.695, 5.565, 21.277], [0.688, 5.368, 23.429], [7.818, 4.521, 19.227], [4.275, 2.994, 20.586], [0.727, 0.35, 21.212], [0.635, 4.253, 19.538], [2.345, 1.696, 20.844], [6.607, 3.031, 18.281], [1.2, 8.393, 11.888], [2.434, 1.532, 22.944], [2.436, 9.504, 23.142], [9.356, 1.789, 20.769], [4.171, 0.465, 21.256], [2.68, 4.442, 14.927], [0.686, 0.118, 23.429], [5.939, 1.529, 22.943], [4.244, 9.858, 19.317], [2.434, 6.783, 22.945], [1.131, 10.078, 17.432], [4.188, 5.367, 23.425], [2.919, 8.484, 19.904], [4.189, 6.733, 24.899], [9.663, 5.712, 19.302], [9.436, 9.503, 23.137], [4.188, 3.926, 24.952], [2.306, 3.028, 19.11], [5.938, 9.501, 23.136], [5.998, 1.719, 20.846], [6.785, 1.152, 16.185], [5.648, 5.007, 19.606], [0.687, 1.486, 24.904], [9.308, 8.391, 19.182], [9.384, 7.048, 20.815], [2.437, 2.78, 24.529], [9.354, 0.335, 19.387], [7.686, 9.177, 24.954], [0.684, 9.178, 24.954], [0.598, 8.137, 20.952], [6.893, 7.981, 13.966], [2.273, 6.964, 20.909], [2.436, 8.031, 24.53], [4.188, 9.175, 24.953], [0.688, 3.929, 24.956], [7.634, 0.412, 21.311], [7.688, 1.486, 24.903], [2.476, 5.548, 19.392], [4.187, 1.484, 24.898], [2.438, 4.253, 23.14], [9.437, 1.532, 22.947], [5.938, 8.029, 24.526], [9.436, 8.03, 24.527], [5.523, 3.614, 15.612], [6.909, 8.83, 17.805], [7.257, 7.168, 17.21], [3.937, 4.428, 19.381], [8.661, 7.595, 16.232], [2.368, 8.389, 16.759], [6.517, 6.84, 11.535], [1.976, 8.847, 15.193], [0.686, 4.56, 17.399], [0.613, 6.093, 15.499], [0.994, 4.33, 15.467], [7.56, 2.936, 20.794], [4.173, 1.552, 17.233], [6.582, 6.516, 13.193], [8.091, 5.335, 17.318], [3.192, 6.778, 16.465], [7.23, 6.686, 19.086], [2.451, 0.473, 19.29], [4.96, 5.848, 13.801], [6.025, 0.494, 19.27], [7.747, 8.18, 21.234], [5.832, 6.609, 16.324], [5.569, 8.562, 20.096], [2.075, 1.429, 17.376], [10.09, 6.434, 17.3], [9.447, 3.184, 19.207], [4.096, 4.332, 17.65], [5.77, 2.314, 16.846], [2.57, 3.633, 11.73]]}, "structure_after_r2SCAN": {"cell_angstrom": [10.5, 10.5, 30.0], "elements": "Si Si Si Si O Si O O O O O O O O Si O Si O O O O Si Si O Si O Si Si O Si O Si O O Si O O Si Si O Si O O O Si O Si O O O O O O O O Si O O O Si O O O O O O Si O O O Si O O O O Hf Hf Hf O O Hf O Hf O Hf O O Hf O O Hf Hf O O Hf Hf O O Hf Hf O O O O Hf O O Hf O Hf O O Hf O O O O O O O Hf O O O O Hf Hf O O O O O Hf Hf O O O O O O O O Hf Hf O O Mo Mo O Mo O O O O Mo O O Mo O O O O O O O O O In In O O Mo O", "tags": "10110101010010101001100110010000001010010001110011011111001011010101111012222222211112211112212111111122111221212121221211121121221112221212222211111111111111111111111111111", "positions_angstrom": [[4.913, 10.242, 11.564], [0.029, 0.477, 6.035], [3.458, 2.258, 11.332], [1.249, 1.152, 9.636], [0.359, 4.674, 5.395], [9.212, 2.569, 10.805], [9.82, 3.483, 7.418], [8.591, 1.233, 11.491], [0.684, 6.24, 7.605], [6.556, 10.066, 11.685], [0.181, 1.954, 5.383], [3.672, 9.9, 7.687], [10.163, 7.534, 9.867], [10.15, 7.222, 5.406], [4.43, 4.05, 9.241], [7.643, 7.976, 5.484], [10.353, 6.138, 9.02], [6.54, 6.491, 7.282], [8.519, 3.264, 5.115], [4.689, 10.317, 9.965], [3.926, 8.954, 12.048], [5.299, 6.483, 8.294], [2.772, 0.63, 7.085], [0.912, 3.429, 16.226], [8.112, 10.201, 11.133], [7.267, 3.893, 7.337], [9.726, 9.904, 8.556], [2.191, 4.999, 10.781], [4.418, 3.445, 7.786], [9.18, 8.419, 5.911], [9.658, 9.838, 5.235], [4.358, 3.107, 6.216], [4.987, 6.878, 5.204], [2.139, 1.494, 8.313], [9.348, 5.056, 12.866], [1.559, 10.446, 6.243], [7.841, 5.273, 13.464], [0.732, 6.16, 5.975], [6.57, 6.749, 5.694], [5.208, 7.984, 8.893], [3.713, 6.039, 5.866], [9.44, 8.628, 7.53], [3.912, 6.239, 7.47], [4.596, 2.87, 10.334], [4.09, 9.138, 9.04], [2.75, 6.385, 11.486], [8.556, 4.02, 8.292], [9.779, 0.637, 7.479], [4.378, 1.179, 12.22], [10.428, 4.593, 14.037], [2.232, 6.563, 5.474], [0.12, 2.216, 10.075], [5.488, 5.281, 9.371], [9.096, 9.058, 11.789], [8.275, 3.146, 9.615], [10.183, 7.885, 11.476], [7.074, 5.351, 5.044], [8.817, 5.601, 8.615], [9.361, 3.775, 11.879], [9.993, 3.36, 5.806], [9.806, 6.496, 12.264], [2.336, 1.202, 10.825], [3.708, 4.437, 5.518], [0.567, 10.17, 9.449], [3.584, 1.677, 6.127], [0.676, 5.218, 10.147], [7.146, 3.866, 5.712], [2.976, 4.695, 9.428], [2.816, 8.43, 9.771], [8.407, 10.039, 9.522], [2.699, 8.042, 11.349], [5.812, 2.971, 5.482], [0.387, 4.121, 21.175], [0.39, 7.976, 25.07], [7.394, 7.976, 25.063], [3.893, 1.357, 23.593], [5.643, 4.022, 24.693], [7.393, 1.359, 23.594], [5.643, 5.492, 23.301], [9.145, 8.021, 23.108], [9.142, 4.021, 24.7], [0.71, 8.598, 17.818], [4.191, 6.538, 15.76], [7.533, 6.789, 21.438], [0.273, 10.836, 19.706], [5.644, 8.02, 23.108], [9.144, 5.492, 23.309], [5.756, 7.996, 21.005], [3.314, 10.629, 17.518], [3.767, 7.059, 21.43], [7.435, 10.873, 19.81], [7.394, 6.607, 23.59], [7.389, 5.169, 25.121], [0.451, 6.817, 21.421], [0.393, 6.609, 23.596], [7.495, 5.736, 19.436], [4.055, 4.223, 20.856], [0.462, 1.616, 21.391], [0.35, 5.533, 19.66], [2.151, 3.032, 21.017], [6.324, 4.154, 18.558], [1.19, 8.382, 11.887], [2.14, 2.773, 23.111], [2.142, 10.745, 23.309], [9.078, 3.09, 20.966], [3.852, 1.644, 21.429], [2.48, 5.493, 15.223], [0.391, 1.359, 23.596], [5.645, 2.769, 23.11], [3.868, 11.044, 19.494], [2.139, 8.023, 23.112], [0.742, 11.099, 17.754], [3.893, 6.608, 23.592], [2.243, 9.89, 19.972], [3.895, 7.974, 25.066], [9.39, 6.985, 19.408], [9.142, 10.744, 23.304], [3.894, 5.167, 25.119], [2.168, 4.521, 19.501], [5.644, 10.741, 23.304], [5.696, 2.961, 21.013], [6.574, 2.35, 16.362], [5.423, 6.186, 19.919], [0.392, 2.727, 25.071], [9.074, 9.693, 19.408], [9.024, 8.291, 20.945], [2.143, 4.021, 24.696], [9.05, 1.671, 19.564], [7.391, 10.418, 25.121], [0.39, 10.419, 25.122], [0.23, 9.353, 21.254], [7.394, 8.067, 13.966], [1.938, 8.257, 21.073], [2.142, 9.272, 24.697], [3.894, 10.416, 25.12], [0.393, 5.169, 25.123], [7.362, 1.659, 21.495], [7.393, 2.726, 25.07], [2.219, 6.996, 19.48], [3.892, 2.725, 25.065], [2.143, 5.494, 23.307], [9.142, 2.772, 23.114], [5.643, 9.27, 24.693], [9.142, 9.27, 24.694], [5.456, 4.889, 15.862], [6.564, 10.046, 18.089], [6.939, 8.406, 17.429], [3.631, 5.776, 19.63], [8.36, 8.819, 16.505], [1.941, 9.477, 16.846], [6.547, 7.092, 11.603], [1.418, 10.043, 15.358], [0.462, 5.572, 17.532], [-0.05, 6.699, 15.402], [0.79, 5.123, 15.593], [7.275, 4.17, 21.016], [3.927, 2.87, 17.245], [6.654, 6.754, 13.252], [7.688, 6.489, 17.476], [2.943, 8.042, 16.359], [6.96, 7.884, 19.282], [2.256, 1.926, 19.393], [4.933, 6.712, 13.957], [5.677, 1.616, 19.5], [7.32, 9.455, 21.275], [5.538, 7.918, 16.472], [4.772, 9.474, 20.241], [2.004, 2.116, 17.301], [9.691, 7.305, 17.213], [9.148, 4.473, 19.415], [3.926, 5.742, 17.909], [5.576, 3.536, 17.027], [2.571, 3.653, 11.734]]}, "run_times": ["melt and quench of 2 cells with the learned potential PET-MAD, 64 runs (173 atoms): 3,303 to 6,552 s each on 4 vCPUs (AMD EPYC).", "r²SCAN relaxation, 128 runs (173 atoms): 122 to 1,024 s each on 16 vCPUs (AMD EPYC, Intel Xeon).", "HSE06 single point, 3 runs (173 atoms): 577 to 1,211 s each on 16 vCPUs (AMD EPYC, Intel Xeon)."]}